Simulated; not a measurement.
{"formula": "NdRu4Sb12", "space_group": "Im-3", "property": "orbital make-up of the electronic states", "method": {"name": "r²SCAN, with Löwdin's projections of the states", "program": "our DFT code", "known_error": "In our tests on 61 crystals, our DFT code and VASP agreed within 0.05 eV on a centre and 1 point on a share nine times in ten, but another choice of orbitals often changes a share by 10 to 60% of itself, and typically moves a centre by 0.1 eV, or by 0.3 for an early metal's d and 0.7 for a metal's p."}, "notes": ["Our DFT code projects the states on free atoms' orbitals, made orthogonal by Löwdin's method, and our own script averages over energy, so counts and shares are approximate.", "A shell's centre is the mean energy of the middle 80% of its filled states, over all its element's atoms, and its marks are the means around their 10% and 90% points. Its count includes its share of the bonds, so a formally empty shell has one too.", "Energies are from the Fermi level, and states are counted down to −12 eV, or −17 for Nd 5d, Sb 5s and Sb 5p. A shell may have gaps between its marks, so its centre is a mean and needn't be a level. Weight in a distant band can pull a mark far out, and the centre too.", "Densities of states are of both spins, and are converged to about 5%, except beside narrow peaks and in dips. Those at the Fermi level are averaged over about 0.1 eV, so beside a steep edge they take in its tail.", "The rest of the states lies in shells that aren't named, such as most elements' outer s, or in no orbital, as between the atoms. Most metals' empty p shells aren't projected on, so their neighbours' counts and shares take in part of that weight.", "The d shell of Nd is wide enough to take in part of the neighbours' states, so its weight in the filled states and at the Fermi level can be too high.", "These states are calculated without spin–orbit coupling, which would split Sb 5p.", "The remaining notes are on the crystal's structure and ground state.", "Nd is calculated as trivalent, with its 4f electrons held in the core, so their moment and levels are left out. Its PAW file is pslibrary's, regenerated with an added f projector that was set by agreement with VASP.", "The ground state's values with spin–orbit coupling are our DFT code's without it, plus the changes that VASP finds in r²SCAN, since our DFT code can't add it with our PAW files that hold 4f electrons in the core."], "values": {"filled_shells": {"Nd 5d": {"electrons_per_atom": 2.1, "centre_eV": -2.6, "lower_mark_eV": null, "upper_mark_eV": -0.5}, "Ru 4d": {"electrons_per_atom": 7.6, "centre_eV": -1.9, "lower_mark_eV": -4.4, "upper_mark_eV": -0.5}, "Sb 5s": {"electrons_per_atom": 1.6, "centre_eV": -9.08, "lower_mark_eV": -11.2, "upper_mark_eV": -4.8}, "Sb 5p": {"electrons_per_atom": 3.2, "centre_eV": -2.81, "lower_mark_eV": -6.5, "upper_mark_eV": -0.5}}, "states_at_the_fermi_level_per_eV_per_atom": 0.51, "mean_states_per_eV_per_atom_in_ranges_from_the_fermi_level": {"−1.5 to 0 eV": 1.04, "−0.3 to 0 eV": 0.74, "0 to 0.3 eV": 0.18, "0 to 1.5 eV": 0.2}, "shares_at_the_fermi_level_percent": {"Sb 5p": 66, "Ru 4d": 26, "Nd 5d": 2, "Sb 5s": 2, "the rest": 5}, "states_at_the_fermi_level_per_eV_per_atom_of_its_element": {"Nd 5d": 0.18, "Ru 4d": 0.55, "Sb 5s": 0.012, "Sb 5p": 0.47}}, "structure": {"cell": {"a": 9.33}, "sites": [["Nd", "2a", 0, 0, 0], ["Ru", "8c", 0.25, 0.25, 0.25], ["Sb", "24g", 0, 0.1577, 0.3407]], "relaxed_in": "r²SCAN", "starting_structure": "a calculated one from the Materials Project"}, "ground_state": {"method": "r²SCAN", "program": "our DFT code", "energy_above_hull_meV_per_atom": 0, "magnetic_order_without_4f_moments": "none"}, "notes_on_the_results": {"notes": ["Part of Nd 5d lies far down, among the s bands, which pull its lower mark down to −8.1 eV, so that isn't given as a value.", "Within 1.5 eV of the Fermi level the density of states, per eV and atom and averaged over about 0.1 eV, is highest (1.40) at −1.15 eV. Within 1.5 eV of the Fermi level it is lowest (0.002) at +0.75 eV."]}, "run_times": {"this_property": ["Our DFT code, r²SCAN single point with density of states (17 atoms, 6×6×6 k-mesh, 10×10×10 k-mesh for the density of states): 34 s on 16 vCPUs (AMD EPYC)."]}}